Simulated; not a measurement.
{"formula": "Li5Nb6O18", "space_group": "P1", "property": "refractive index and optical absorption", "method": {"name": "r²SCAN by independent particles, moved to HSE06's gap, without excitons, local fields, phonons or spin–orbit coupling", "program": "dft", "known_error": "We have no test on magnets, and in our tests on 54 other crystals with direct gaps over 1.2 eV, it missed the refractive index measured below the gap by 3% on average."}, "notes": ["The onsets share the error of HSE06's gap. We have no test on such magnets, and in our tests on 44 magnetic insulators of 3d metals HSE06 missed the measured gap by 0.7 eV on average.", "Coordinates of k are in the reciprocal axes of the conventional cell.", "The remaining notes are on the crystal's structure and ground state.", "Where the moments lie on non-metals, the gap in r²SCAN can be far narrower than a hybrid functional's.", "r²SCAN can choose the wrong magnetic order, or give one to a crystal that really has none."], "caution": "Some of these results are doubtful; see the notes after them.", "structure": {"cell": {"a": 7.54, "b": 8.903, "c": 11.066, "alpha": 105.77, "beta": 95.29, "gamma": 113.27}, "sites": [["Li", "1a", 0, 0, 0], ["Li", "1a", -0.0083, 0.9805, 0.5012], ["Li", "1a", 0.165, 0.3285, 0.8285], ["Li", "1a", 0.3346, 0.6608, 0.6684], ["Li", "1a", 0.3255, 0.6504, 0.1701], ["Li", "1a", 0.4936, 0.9862, 0.5029], ["Li", "1a", 0.5011, 0.9951, 0.0052], ["Li", "1a", 0.6607, 0.3214, 0.3256], ["Li", "1a", 0.8295, 0.6548, 0.6589], ["Li", "1a", 0.8264, 0.6566, 0.1745], ["Nb", "1a", 0.1073, 0.6465, 0.3871], ["Nb", "1a", 0.1172, 0.6694, 0.8808], ["Nb", "1a", 0.2725, 0.9775, 0.2134], ["Nb", "1a", 0.2851, 0.0013, 0.7208], ["Nb", "1a", 0.4215, 0.3141, 0.528], ["Nb", "1a", 0.4375, 0.3218, 0.0513], ["Nb", "1a", 0.6152, 0.6614, 0.8925], ["Nb", "1a", 0.6078, 0.6534, 0.3817], ["Nb", "1a", 0.7789, 0.9886, 0.7149], ["Nb", "1a", 0.7795, -0.0082, 0.226], ["Nb", "1a", 0.9311, 0.3354, 0.0312], ["Nb", "1a", 0.9383, 0.3232, 0.553], ["O", "1a", 0.005, 0.9058, 0.6738], ["O", "1a", -0.0008, 0.9056, 0.179], ["O", "1a", 0.0049, 0.5292, 0.1779], ["O", "1a", 0.0122, 0.5407, 0.6838], ["O", "1a", 0.2506, 0.4137, 0.5589], ["O", "1a", 0.2454, 0.4043, 0.0537], ["O", "1a", 0.2527, 0.7811, 0.5543], ["O", "1a", 0.2642, 0.7878, 0.0569], ["O", "1a", 0.2937, 0.8602, 0.3245], ["O", "1a", 0.2953, 0.1088, 0.0737], ["O", "1a", 0.2996, 0.1166, 0.5773], ["O", "1a", 0.3019, 0.8648, 0.8262], ["O", "1a", 0.3331, 0.2047, 0.8491], ["O", "1a", 0.3404, 0.5788, 0.8463], ["O", "1a", 0.3368, 0.5845, 0.3411], ["O", "1a", 0.3493, 0.2004, 0.3455], ["O", "1a", 0.5741, 0.0544, 0.7081], ["O", "1a", 0.5866, 0.0747, 0.2206], ["O", "1a", 0.5922, 0.4524, 0.2211], ["O", "1a", 0.6005, 0.4795, 0.7142], ["O", "1a", 0.6263, 0.5233, 0.4875], ["O", "1a", 0.6311, 0.5334, 0.9962], ["O", "1a", 0.6349, 0.771, 0.7397], ["O", "1a", 0.6278, 0.7747, 0.2382], ["O", "1a", 0.6594, 0.2348, 0.0099], ["O", "1a", 0.6651, 0.2415, 0.5184], ["O", "1a", 0.683, 0.8809, 0.0169], ["O", "1a", 0.6826, 0.8685, 0.5123], ["O", "1a", 0.9167, 0.7358, 0.38], ["O", "1a", 0.9242, 0.7488, 0.8915], ["O", "1a", 0.9231, 0.1165, 0.3948], ["O", "1a", 0.9237, 0.1208, 0.8855], ["O", "1a", 0.9444, 0.1736, 0.1359], ["O", "1a", 0.9493, 0.4394, 0.4108], ["O", "1a", 0.9632, 0.1934, 0.6586], ["O", "1a", 0.9752, 0.4499, 0.905]], "relaxed_in": "r²SCAN", "starting_structure": "a calculated one from the Materials Project"}, "values": {"refractive_index_at_long_wavelengths": 2.19, "electronic_permittivity": 4.81, "refractive_index_at_589_nm": 2.32, "refractive_index_at_589_nm_by_polarisation": {"at 31° from a": 2.25, "at 36° from c": 2.31, "nearly perpendicular to the ac plane": 2.4}, "birefringence_at_long_wavelengths": 0.091, "birefringence_at_589_nm": 0.148, "abbe_number": null, "onset_of_direct_absorption_at_1_per_μm_eV": 2.4, "onset_above_band_gap_eV": 0.09, "onset_of_direct_absorption_at_10_per_μm_eV": 5.33, "direct_absorption_at_589_nm_per_μm": 0, "efficiency_of_an_ideal_solar_cell_0.5_μm_thick_by_direct_absorption_percent": 14.3}, "ground_state": {"method": "r²SCAN", "program": "dft", "energy_above_hull_meV_per_atom": 54, "magnetic_order": "ferromagnetic", "kind_of_order_is_decided_in_this_method": false}, "notes_on_the_results": {"notes": ["Every transition is moved up by 1.22 eV, which makes the least direct gap 2.32 eV, as in HSE06. That is also its band gap, to within 0.02 eV.", "The transition across r²SCAN's least direct gap, at a point near k = (0.12, 0.03, −0.5), is forbidden or nearly so: its Kane energy 2|p|²/m is under 0.01 eV. No transition at that point up to 3.0 eV higher has a mean Kane energy of 1 eV.", "Some polarisation reaches 1 per μm at 2.38 eV, and at 2.47 eV all of them do, a spread of 0.09 eV. The first polarisation lies nearly perpendicular to the ac plane and the last at 5° from a, 89° apart.", "Up to 9 eV, the mean ε₂, smoothed, has peaks of 1.0 at 2.7 eV and 8.7 at 6.8 eV.", "The mean index rises by 0.1466 from 656 to 486 nm, for an Abbe number of 9.0, which doesn't count, since the crystal absorbs at or near those wavelengths.", "Sunlight (AM1.5G) offers 8.8 mA/cm² above the band gap of 2.31 eV, of which a film 500 nm thick on a mirror, with no reflection at its front, absorbs 7.7. With only the radiative loss of a perfect absorber with that gap, a film's efficiency would be 14.3%. That is as uncertain as the absorption near the edge.", "The shift exceeds the gap that it corrects, so the strength of the absorption near the edge is uncertain. Where that absorption is strong, the index is uncertain too, even at long wavelengths. In a magnet one shift for all transitions is crude, and those within an ion's own shell, which colour many such crystals, are missing.", "The remaining notes are on the crystal's structure and ground state.", "The magnetic order is undecided, since the lowest states are too close to rank with confidence."]}, "run_times": {"this_property": ["HSE06 single point with band energies (58 atoms, 18 k-points, bands at 9 k-points, spin-polarised): 5.7 min on 32 vCPUs (AMD EPYC).", "r²SCAN single point with independent-particle optics, 2 runs (58 atoms, 72 k-points, spin-polarised): 7.7 min (1 k-point for the optics, 131 empty bands) and 62 min (209 empty bands) on 16 vCPUs (AMD EPYC).", "Together these used 22 vCPU-hours."]}}